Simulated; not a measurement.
{"formula": "Y2Zr3Zn2", "space_group": "R3m", "property": "surface energy and work function", "of": {"face": "(1 0 -1 1)", "terminations": ["Zr, with Y at 0.74 Å beneath it as cut", "Zn, with Y at 0.56 Å beneath it as cut"]}, "method": {"name": "r²SCAN on a slab", "program": "dft", "known_error": "In our r²SCAN tests, work functions were 0.2 eV too low on average and up to 0.7 (37 faces of 16 crystals), and five elements' mean surface energies within 21% of measurement; compounds' are untested."}, "notes": ["The surface stress is rough: in our test on one face of a metal, it went from 0.8 to 1.9 N/m with the mesh and the thickness.", "The cut breaks 10.6 Y–Zn (2.98 to 3.13 Å), 10.6 Y–Zr (3.34 to 3.48 Å), 10.6 Zr–Zr (2.88 to 3.28 Å), 5.3 Y–Y (3.63 Å) and 5.3 Zr–Zn (2.77 to 3.12 Å) bonds per nm², for the two new faces together.", "The slab's two sides differ, so its energy and stress are their means, and any pair of numbers is in the order of the terminations.", "The slab is bare and stoichiometric. A learned potential (PET-OMat) chose its cut and starting positions, from which r²SCAN relaxed it, with its middle held. A reconstruction may have been missed, and no other thickness was tried."], "values": {"mean_surface_energy_J_per_m2": 1.52, "work_function_eV": [2.93, 3.36], "mean_tensile_surface_stress_averaged_over_directions_N_per_m": 1.7, "outer_atoms_move_out_from_slab_middle_A": [{"Zr": -0.03}, {"Zn": -0.39}]}, "structure": {"cell": {"a": 4.982, "c": 22.344}, "sites": [["Y", "3a", 0, 0, 0], ["Y", "3a", 0, 0, 0.4324], ["Zr", "3a", 0, 0, 0.1753], ["Zr", "3a", 0, 0, 0.5791], ["Zr", "3a", 0, 0, 0.8448], ["Zn", "3a", 0, 0, 0.2993], ["Zn", "3a", 0, 0, 0.7108]], "relaxed_in": "r²SCAN", "starting_structure": "a calculated one from the Open Quantum Materials Database", "slab": {"atoms": 28, "thickness_A": 16.9, "surface_cell": {"a": 4.98, "b": 7.98, "gamma": 108.2}}}, "ground_state": {"method": "r²SCAN", "program": "dft", "energy_above_hull_meV_per_atom": 50, "magnetic_order": "none"}, "notes_on_the_results": {"notes": ["Another cut of this face gives 1.57 J/m², as the mean of its two sides."]}, "run_times": {"this_property": ["The learned potential PET-OMat, first guess at the structure, which DFT may not use (7 atoms): 8 s on 4 vCPUs (Intel Xeon).", "The learned potential PET-OMat, screening and relaxations of candidate slabs, 3 runs (at most 112 atoms): from 46 s (1 face) to 3.6 min (14 faces) on 16 vCPUs (AMD EPYC), summing to 5.3 min.", "r²SCAN relaxation in a fixed cell, 6 runs (cell with vacuum): from 18 s (14 atoms, 64 k-points, 4 steps) to 5.2 min (56 atoms, 20 k-points, 7 steps) on 16 vCPUs (Intel Xeon), summing to 15 min.", "r²SCAN single point, 3 runs: from 51 s (14 atoms, 121 k-points, cell with vacuum) to 3.4 min (7 atoms, 1,309 k-points) on 4 vCPUs (Intel Xeon), summing to 5.8 min.", "r²SCAN single point, 8 runs: from 38 s (28 atoms, 77 k-points, cell with vacuum) to 6.9 min (56 atoms, 42 k-points, cell with vacuum) on 16 vCPUs, summing to 20 min.", "Together these used 11 vCPU-hours.", "These runs were for 6 cuts of its faces together."]}}